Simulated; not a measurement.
{"formula": "MgCd2UO6", "space_group": "P2_1/c", "property": "relaxed structure and formation energy", "method": {"name": "r²SCAN", "program": "dft", "known_error": "On compounds of Pa to Cm in our tests, with or without rVV10, it missed over 50 measured formation enthalpies by 0.07 to 0.08 eV per atom and 147 volumes by 2.2% on average. Its competing phases and elements may have used any of our builds. Put on one zero, their energies agreed within 0.13 meV per atom in nine of ten, but about one magnetic run in fifty ended in another state."}, "notes": ["A learned potential took the relaxation's first steps, and DFT finished it. No distortion of lower symmetry was looked for, except any that an order of spins or orbitals brings, so the crystal may be unstable against one.", "The values with spin–orbit coupling rest on a further run, with no atom moved. All the others leave it out. With Pa to Cm we haven't tested the coupling's effect on the formation energy against measurement, and it can differ much between functionals and between programs.", "The hull is built from a list of measured and predicted phases of these elements, in the same method. Most of those were relaxed by a learned potential and then loosely by DFT, which in a few left the potential's cell as it was.", "In our tests the cohesive energies of Th to Cm missed by up to 1 eV per atom.", "A label such as O1 counts that element's sites, in the structure's order.", "The formation energy is relative to hcp Mg, hcp Cd, α-U and O₂ molecules.", "Our list of phases has no other structure of this formula, so none was compared.", "Uranium has no stable isotope, so this crystal is radioactive.", "Where empty 5f levels set the gap, that in r²SCAN can be far narrower than a hybrid functional's, and we haven't tested it against measurement.", "With spin–orbit coupling a gap in r²SCAN is usually too narrow, so it needn't be nearer the real one than the gap without."], "structure": {"cell": {"a": 5.475, "b": 5.66, "c": 9.716, "beta": 124.13}, "sites": [["Mg", "2a", 0, 0, 0], ["Cd", "4e", 0.2401, 0.0484, 0.75], ["U", "2d", 0.5, 0, 0.5], ["O", "4e", 0.1304, 0.1921, 0.4401], ["O", "4e", 0.2526, 0.6945, 0.4383], ["O", "4e", 0.3618, 0.0575, 0.2491]], "relaxed_in": "r²SCAN", "before_relaxation": {"source": "a calculated one from the Alexandria database", "space_group": "P2_1/c", "cell": {"a": 5.537, "b": 5.724, "c": 9.846, "beta": 124.19}, "sites": [["Mg", "2a", 0, 0, 0], ["Cd", "4e", 0.2414, 0.0463, 0.7502], ["U", "2d", 0.5, 0, 0.5], ["O", "4e", 0.1336, 0.192, 0.4414], ["O", "4e", 0.2533, 0.6956, 0.439], ["O", "4e", 0.3603, 0.0559, 0.2501]]}}, "values": {"formation_energy_eV_per_atom": -2.43, "energy_above_hull_meV_per_atom": 11, "cohesive_energy_eV_per_atom": 5.07, "band_gap_eV": 1.97, "gap_is_direct": true, "least_direct_gap_eV": 1.97, "density_g_per_cm3": 7.77, "volume_Å3_per_atom": 12.46, "magnetic_order": "none", "formation_energy_with_spin_orbit_eV_per_atom": -2.455, "band_gap_with_spin_orbit_eV": 1.77, "least_direct_gap_with_spin_orbit_eV": 1.77, "dimensions_of_bonding": 3, "is_polar": false, "nearest_neighbours_Å": {"U–O": 2.07, "Mg–O": 2.09, "Cd–O": 2.26}, "neighbours": {"Mg": "6 O (2 at 2.09, 2 at 2.10 and 2 at 2.12 Å) [MgO₆ octahedron, angles 86 to 94°]", "Cd": "8 O (4 at 2.26 to 2.33 and 4 at 2.68 to 2.85 Å) [1 more O at 3.35 Å]", "U": "6 O (4 at 2.07 and 2 at 2.13 Å) [UO₆ octahedron, angles 86 to 94°]", "O1": "1 U at 2.07 Å, 1 Mg at 2.09 Å and 3 Cd (1 at 2.27, 1 at 2.68 and 1 at 2.84 Å)", "O2": "1 U at 2.07 Å, 1 Mg at 2.10 Å and 3 Cd (1 at 2.26, 1 at 2.68 and 1 at 2.85 Å)", "O3": "1 Mg at 2.12 Å, 1 U at 2.13 Å and 2 Cd at 2.26 and 2.33 Å"}, "shortest_distances_of_other_pairs_Å": {"Cd–U": 3.25, "Mg–Cd": 3.25, "Cd–Cd": 3.86, "Mg–U": 3.94}, "lowest_mixture_of_other_formulas": [{"formula": "CdUO4", "space_group": "Cmmm", "share_of_atoms": 0.6, "formation_energy_eV_per_atom": -2.658, "structure_is_from": "the Materials Project"}, {"formula": "CdO", "space_group": "Fm-3m", "share_of_atoms": 0.2, "formation_energy_eV_per_atom": -1.257, "structure_is_from": "the Materials Project"}, {"formula": "MgO", "space_group": "Fm-3m", "share_of_atoms": 0.2, "formation_energy_eV_per_atom": -2.973, "structure_is_from": "the Materials Project"}], "energy_above_that_mixture_meV_per_atom": 11}, "notes_on_the_results": {"notes": ["Through its 6 O, Mg shares faces with 2 Cd, edges with 4 Cd, and corners with 2 Cd and 6 U. Through its 8 O, Cd shares faces with 1 Mg and 1 U, edges with 2 Mg, 4 Cd and 2 U, and corners with 1 Mg, 6 Cd and 1 U. Through its 6 O, U shares faces with 2 Cd, edges with 4 Cd, and corners with 6 Mg and 2 Cd.", "No moments survive from a start with parallel spins.", "The band gap is direct, at the zone-boundary point k = (0.5, 0, 0). The conduction bands are as low at Γ, to within 0.01 eV. Here k is in the reciprocal axes of the conventional cell."]}, "run_times": {"relaxation_and_ground_state": ["The learned potential PET-OMat, first guess at the structure, which DFT may not use (20 atoms): 11 s on 4 vCPUs (Intel Xeon).", "r²SCAN single point, 2 runs (20 atoms): 12 s (24 k-points) and 28 s (36 k-points, spin-polarised) on 4 vCPUs (Intel Xeon).", "r²SCAN single point (20 atoms, 150 k-points): 8 s on 16 vCPUs (Intel Xeon).", "r²SCAN relaxation (20 atoms, 36 k-points, 7 steps): 30 s on 16 vCPUs (Intel Xeon).", "r²SCAN single point with band energies (20 atoms, 36 k-points, bands at 92 k-points): 10 s on 16 vCPUs (Intel Xeon).", "r²SCAN single point with band energies, 2 runs (20 atoms, 36 k-points): 15 s (bands at 20 k-points) and 32 s (bands at 31 k-points) on 4 vCPUs (Intel Xeon).", "r²SCAN+SOC single point with band energies, 2 runs (20 atoms, 24 k-points): 14 s (bands at 13 k-points) and 16 s (with a search for the band edges over many further k-points) on 16 vCPUs (Intel Xeon).", "Together these used 27 vCPU-minutes."]}}